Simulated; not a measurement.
{"formula": "Fe2O3", "space_group": "Pna2_1", "property": "relaxed structure and formation energy", "method": {"name": "r²SCAN+U (U = 2.5 eV on Fe)", "program": "dft", "known_error": "On oxides and halides with a U in our tests, it missed measured formation enthalpies by 0.03 eV per atom and volumes by 1% on average. Its competing phases and elements may have used any of our builds. Put on one zero, their energies agreed within 0.13 meV per atom in nine of ten, but about one magnetic run in fifty ended in another state."}, "notes": ["The hull is built from a list of measured and predicted phases of these elements, in the same method. Most of those were relaxed by a learned potential and then loosely by DFT, which in a few left the potential's cell as it was.", "The energies of the metals with a U, and of O₂, F₂ and Cl₂, each have a shift that is fitted to measured formation enthalpies.", "A label such as Fe1 counts that element's sites, in the structure's order.", "The formation energy is relative to Fe's fitted energy and O₂'s fitted energy.", "A real form can lie above another if it is made at high pressure or temperature. DFT can also misrank two forms, as r²SCAN puts rutile above anatase, and hcp Co above bcc.", "In our tests on oxides, the gap in r²SCAN with a U missed measured ones by 0.5 eV on average, and was about as often too wide as too narrow.", "r²SCAN+U can choose the wrong magnetic order, or give one to a crystal that really has none."], "caution": "Some of these results are doubtful; see the notes after them.", "values": {"formation_energy_eV_per_atom": -1.669, "energy_above_hull_meV_per_atom": 34, "band_gap_eV": 2.21, "gap_is_direct": false, "least_direct_gap_eV": 2.26, "density_g_per_cm3": 4.97, "volume_Å3_per_atom": 10.68, "magnetic_order": "ferrimagnetic", "kind_of_order_is_decided_in_this_method": true, "net_moment_μB_per_formula_unit": 0.0, "dimensions_of_bonding": 3, "is_polar": true, "nearest_neighbours_Å": {"Fe–O": 1.87}, "neighbours": {"Fe1": "4 O (1 at 1.87, 2 at 1.88 and 1 at 1.89 Å) [FeO₄ tetrahedron, angles 102 to 117°]", "Fe2": "6 O at 1.89 to 2.35 Å [FeO₆ octahedron, uneven bonds, angles 75 to 103°]", "Fe3": "6 O at 1.93 to 2.06 Å [FeO₆ octahedron, angles 82 to 99°]", "Fe4": "6 O (5 at 1.89 to 2.12 and 1 at 2.42 Å) [FeO₆ octahedron, uneven bonds, angles 75 to 102°]", "O1 and O6": "4 Fe at 1.87 to 2.13 Å", "O2": "5 Fe (3 at 2.03 to 2.06 and 2 at 2.35 to 2.42 Å)", "O3 and O5": "3 Fe at 1.88 to 1.95 Å", "O4": "3 Fe (1 at 1.89, 1 at 1.95 and 1 at 1.96 Å)"}, "shortest_distances_of_other_pairs_Å": {"Fe–Fe": 3.0}, "lowest_mixture_of_other_formulas": [{"formula": "Fe5O8", "space_group": "P4_332", "share_of_atoms": 0.65, "formation_energy_eV_per_atom": -1.562, "structure_is_from": "the Materials Project"}, {"formula": "Fe3O4", "space_group": "Imma", "share_of_atoms": 0.35, "formation_energy_eV_per_atom": -1.65, "structure_is_from": "the Materials Project"}], "energy_above_that_mixture_meV_per_atom": -76}, "measured": ["The calculation began from the structure of COD 4002383 (Chemistry of Materials 18, 3889, 2007).", "Measured on Fe2O3 (Pna21): band gap 2.1 eV (film, Tauc plot).", "Measured on Fe2O3 (hematite, R-3c): density 5.2 g/cm³ (298 K).", "Measured on Fe2O3 (trigonal, R-3c): density 5240 kg/m³ (293 K).", "Measured on Fe2O3 (R-3c): density 5.25 g/cm³ (288 to 293 K).", "Measured: formation enthalpy -797.9 kJ/mol (acid solution calorimetry).", "Measured: formation enthalpy -797.9 kJ/mol, or -1.654 eV/atom (acid solution calorimetry).", "Measured on Fe2O3 (Pna21): saturation moment per atom 0.09378 μB (nanostructure, 5 K, SQUID magnetometry).", "Measured: volume 10.56 Å³/atom (diffraction)."], "structure": {"cell": {"a": 5.096, "b": 8.803, "c": 9.523}, "sites": [["Fe", "4a", 0.185, 0.1493, 0], ["Fe", "4a", 0.1841, 0.4665, 0.2045], ["Fe", "4a", 0.1939, 0.8404, 0.1932], ["Fe", "4a", 0.1985, 0.1523, 0.4177], ["O", "4a", 0.0143, 0.0131, 0.5705], ["O", "4a", 0.0232, 0.6734, 0.0741], ["O", "4a", 0.0311, 0.3313, 0.0655], ["O", "4a", 0.1491, 0.8319, 0.8303], ["O", "4a", 0.1499, 0.5024, 0.8011], ["O", "4a", 0.152, 0.1616, 0.8045]], "relaxed_in": "r²SCAN+U (U = 2.5 eV on Fe)", "before_relaxation": {"source": "a measured one from the Crystallography Open Database", "space_group": "Pna2_1", "cell": {"a": 5.085, "b": 8.774, "c": 9.468}, "sites": [["Fe", "4a", 0.1852, 0.1526, 0], ["Fe", "4a", 0.1867, 0.4717, 0.2062], ["Fe", "4a", 0.1902, 0.8408, 0.1921], ["Fe", "4a", 0.1931, 0.1514, 0.418], ["O", "4a", 0.012, 0.0129, 0.5511], ["O", "4a", 0.022, 0.669, 0.0712], ["O", "4a", 0.023, 0.339, 0.0743], ["O", "4a", 0.142, 0.843, 0.8315], ["O", "4a", 0.146, 0.5057, 0.8129], ["O", "4a", 0.159, 0.162, 0.7998]]}}, "notes_on_the_results": {"notes": ["DFT reaches this structure both by itself and after a learned potential has taken the relaxation's first steps. No distortion of lower symmetry was looked for, except any that an order of spins or orbitals brings, so the crystal may be unstable against one.", "Through its 4 to 6 O, each Fe shares edges with 0 to 7 Fe, and corners with 5 to 10 Fe (Fe–O–Fe 111 to 168°).", "The crystal lies 34 meV per atom above another structure of this formula, a measured one (COD 2101167) in space group R-3c. That structure has a formation energy of −1.703 eV per atom and 10.1 Å³ per atom, and is listed with 10 atoms in its primitive cell. On its own mesh of k-points, that structure's gap is 2.5 eV in r²SCAN+U (a full calculation may find another magnetic order, and a gap that differs by about 1 eV).", "A non-collinear magnetic order, of which none was calculated, is likely to be lower.", "Occupations of the d shells' natural orbitals, out of 1 for each spin, with U = 2.5 eV on Fe: Fe1, majority 1.00, 0.99 × 4 and minority 0.22 × 2, 0.19, 0.13, 0.11; Fe2, majority 1.00, 0.99 × 3, 0.98 and minority 0.26, 0.24, 0.13, 0.12, 0.10; Fe3, majority 1.00 × 3, 0.99 × 2 and minority 0.28, 0.26, 0.11, 0.09, 0.08; Fe4, majority 1.00, 0.99 × 4 and minority 0.26, 0.24, 0.13, 0.12, 0.09.", "The band gap is indirect, from a point near k = (0.4, 0, 0) to Γ. Both edges of the gap belong to the spin of the negative moments. The least direct gap within one spin lies at Γ. Here k is in the reciprocal axes of the conventional cell."]}, "run_times": {"relaxation_and_ground_state": ["The learned potential PET-OMat, first guess at the structure, which DFT may not use (40 atoms): 8 s on 4 vCPUs (Intel Xeon).", "r²SCAN+U single point, 95 runs (spin-polarised): from 13 s (40 atoms, 24 k-points, light settings) to 54 s (40 atoms, 90 k-points) on 16 vCPUs (AMD EPYC), summing to 33 min.", "r²SCAN+U single point (40 atoms, 24 k-points, light settings): 28 s on 4 vCPUs (AMD EPYC).", "r²SCAN+U relaxation, 5 runs (40 atoms, spin-polarised): from 40 s (24 k-points, 5 steps) to 51 s (24 k-points, 6 steps) on 16 vCPUs (AMD EPYC), summing to 3.6 min.", "r²SCAN+U single point with band energies, 2 runs (40 atoms, 90 k-points, spin-polarised): 63 s (bands at 26 k-points) and 79 s (bands at 37 k-points) on 16 vCPUs (AMD EPYC).", "Together these used 11 vCPU-hours."]}}